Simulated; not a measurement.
{"formula": "HfZrPd2Au2In2", "space_group": "P-4m2", "property": "orbital make-up of the electronic states", "method": {"name": "r²SCAN, with Löwdin's projections of the states", "program": "our DFT code", "known_error": "In our tests on 61 crystals, our DFT code and VASP agreed within 0.05 eV on a centre and 1 point on a share nine times in ten, but another choice of orbitals often changes a share by 10 to 60% of itself, and typically moves a centre by 0.1 eV, or by 0.3 for an early metal's d and 0.7 for a metal's p."}, "notes": ["Our DFT code projects the states on free atoms' orbitals, made orthogonal by Löwdin's method, and our own script averages over energy, so counts and shares are approximate.", "A shell's centre is the mean energy of the middle 80% of its filled states, over all its element's atoms, and its marks are the means around their 10% and 90% points. Its count includes its share of the bonds, so a formally empty shell has one too.", "Energies are from the Fermi level, and states are counted down to −12 eV, or −17 for Hf 5d, Zr 4d, In 5s and In 5p. A shell may have gaps between its marks, so its centre is a mean and needn't be a level. Weight in a distant band can pull a mark far out, and the centre too.", "Densities of states are of both spins, and are converged to about 5%, except beside narrow peaks and in dips. Those at the Fermi level are averaged over about 0.1 eV, so beside a steep edge they take in its tail.", "The rest of the states lies in shells that aren't named, such as most elements' outer s, or in no orbital, as between the atoms. Most metals' empty p shells aren't projected on, so their neighbours' counts and shares take in part of that weight.", "These states are calculated without spin–orbit coupling, which would split Au 5d, Hf 5d and In 5p."], "values": {"filled_shells": {"Hf 5d": {"electrons_per_atom": 3.0, "centre_eV": -2.95, "lower_mark_eV": -6.4, "upper_mark_eV": -0.3}, "Zr 4d": {"electrons_per_atom": 3.0, "centre_eV": -2.59, "lower_mark_eV": -6.2, "upper_mark_eV": -0.3}, "Pd 4d": {"electrons_per_atom": 9.3, "centre_eV": -3.29, "lower_mark_eV": -4.7, "upper_mark_eV": -1.9}, "Au 5d": {"electrons_per_atom": 9.5, "centre_eV": -5.47, "lower_mark_eV": -6.2, "upper_mark_eV": -3.8}, "In 5s": {"electrons_per_atom": 1.2, "centre_eV": -6.58, "lower_mark_eV": -8.7, "upper_mark_eV": -2.0}, "In 5p": {"electrons_per_atom": 2.5, "centre_eV": -3.39, "lower_mark_eV": -6.5, "upper_mark_eV": -0.6}}, "states_at_the_fermi_level_per_eV_per_atom": 0.4, "mean_states_per_eV_per_atom_in_ranges_from_the_fermi_level": {"−1.5 to 0 eV": 0.52, "−0.3 to 0 eV": 0.53, "0 to 0.3 eV": 0.32, "0 to 1.5 eV": 0.38}, "shares_at_the_fermi_level_percent": {"Zr 4d": 29, "Hf 5d": 23, "In 5p": 18, "Pd 4d": 13, "Au 5d": 7, "In 5s": 1, "the rest": 9}, "states_at_the_fermi_level_per_eV_per_atom_of_its_element": {"Hf 5d": 0.72, "Zr 4d": 0.91, "Pd 4d": 0.2, "Au 5d": 0.11, "In 5s": 0.023, "In 5p": 0.29}}, "structure": {"cell": {"a": 4.67, "c": 6.765}, "sites": [["Hf", "1a", 0, 0, 0], ["Zr", "1c", 0.5, 0.5, 0.5], ["Pd", "2g", 0, 0.5, 0.2422], ["Au", "2g", 0, 0.5, 0.7531], ["In", "1b", 0.5, 0.5, 0], ["In", "1d", 0, 0, 0.5]], "relaxed_in": "r²SCAN", "starting_structure": "a calculated one from the Open Quantum Materials Database"}, "ground_state": {"method": "r²SCAN", "program": "our DFT code", "energy_above_hull_meV_per_atom": 68, "magnetic_order": "none"}, "notes_on_the_results": {"notes": ["Within 1.5 eV of the Fermi level the density of states, per eV and atom and averaged over about 0.1 eV, is highest (0.87) at the upper end of that range. Within 1.5 eV of the Fermi level it is lowest (0.27) at +0.45 eV."]}, "run_times": {"this_property": ["Our DFT code, r²SCAN single point with density of states (8 atoms, 384 k-points, 1,960-point k-mesh for the density of states): 33 s on 16 vCPUs (AMD EPYC)."]}}